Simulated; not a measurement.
{"formula": "As", "space_group": "R-3m", "property": "the elastic constants, and the bulk, shear and Young's moduli", "method": {"name": "small strains, starting from the crystal as relaxed in revPBE+D3", "program": "our DFT code", "run_in": "revPBE+D3", "as_run": ["Our DFT code strained the relaxed crystal, in revPBE+D3."], "by_quantity": ["bulk modulus: revPBE+D3, Hill's mean"], "in_general": "The cell is strained slightly along each independent direction, its atoms are relaxed, and the elastic constants are read from the stresses, in the ground state's own method and magnetic order. The moduli are Hill's means for a dense polycrystal at 0 K. They say how a perfect crystal gives at first, and nothing of when it yields or breaks. Our DFT code, VASP or ABINIT gives the forces and stresses, and our own scripts fit the constants to them. Outside our DFT code they also relax the atoms, and they correct VASP's stress for its cutoff."}, "notes": ["Our DFT code strained the relaxed crystal, in revPBE+D3."], "caution": "Some of these results are doubtful; see the notes after them.", "values": {"bulk_modulus_in_GPa": 64, "shear_modulus_in_GPa": 51, "Young's_modulus_in_GPa": 121}, "structure": {"cell": {"a": 3.759, "c": 9.85}, "sites": [["As", "6c", 0, 0, 0.2322]], "relaxed_in": "revPBE+D3", "starting_structure": "a measured one from the Crystallography Open Database"}, "notes_on_the_results": {"notes": ["Elastic constants in GPa (atoms relaxed under strains of about 2%, x along a and y in the plane of a and b): C₁₁ = 166, C₁₂ = 39.9, C₁₃ = 32.3, C₃₃ = 74.6, C₄₄ = 70.0, C₁₄ = −38.5.", "A polycrystal, by Hill's mean: bulk modulus 63.6 GPa, shear modulus 51.0 GPa, Young's modulus 121 GPa, Poisson's ratio 0.18. The crystal is so anisotropic that the mean is only a rough guide, since Reuss's and Voigt's bounds put the shear modulus between 41.1 and 60.8 GPa."]}, "run_times": {"this_calculation": ["Our DFT code, revPBE+D3 relaxation in a fixed cell for the elastic constants, 4 runs (2 atoms, 22×22×22 k-mesh): from 16 s (4 steps) to 59 s (5 steps) on 16 vCPUs, summing to 2.5 min."]}}